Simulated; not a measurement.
{"formula": "Y2ScSbO7", "space_group": "Imma", "property": "Mössbauer parameters", "of": {"nucleus": "121Sb"}, "method": {"name": "r²SCAN", "program": "dft", "known_error": "In our tests its isomer shifts missed 16 measured ones by 0.5 mm/s on average, and its quadrupole couplings missed 83 measured ones of various elements, three of them Sb's, by 10% in the median."}, "notes": ["The parameters are for atoms at rest. Velocities are for the γ ray of 37.13 keV. The coupling is eQVzz, for the ground level's tabulated quadrupole moment Q of −543 mb (Stone, IAEA, INDC(NDS)-0833, 2021).", "The isomer shift is against InSb, from the density at the nucleus by a straight line that is fitted to the measured shifts of 16 sites. In our tests that line put InSb itself at +0.47 mm/s, and not at zero. How well it ranks similar crystals hasn't been tested.", "Spin–orbit coupling is left out, which can move the gradients at and beside Sb. In our tests it moved some heavy elements' by next to nothing, and Bi's in Bi₂Se₃ by over half.", "The remaining notes are on the crystal's structure and ground state.", "The gap in r²SCAN is typically 20 to 30% too narrow, by our tests."], "structure": {"cell": {"a": 7.274, "b": 7.374, "c": 10.327}, "sites": [["Y", "4a", 0, 0, 0], ["Y", "4c", 0.25, 0.25, 0.25], ["Sc", "4d", 0.25, 0.25, 0.75], ["Sb", "4b", 0, 0, 0.5], ["O", "4e", 0, 0.25, 0.1293], ["O", "4e", 0, 0.25, 0.4281], ["O", "4e", 0, 0.25, 0.8495], ["O", "16j", 0.2006, 0.0291, 0.6255]], "relaxed_in": "r²SCAN", "starting_structure": "a guess, made by putting other elements into another crystal's structure, and relaxing or resizing it with learned potentials"}, "values": {"sites": {"Sb": {"isomer_shift_mm_per_s": 8.25, "quadrupole_coupling_mm_per_s": -5.25, "Vzz_1e21_V_per_m2": 12.0, "asymmetry": 0.37, "Vzz_axis": "at 79° to its shortest bond (to O)"}}}, "ground_state": {"method": "r²SCAN", "program": "dft", "energy_above_hull_meV_per_atom": 0, "magnetic_order": "none"}, "notes_on_the_results": {"notes": ["By Löwdin's projections, Sb's valence shell holds 0.97 s and 1.78 p electrons, of which the p orbital along the axis of Vzz holds 0.59 electrons, and the two across it 0.60 each on average. These counts move charge from anions to cations, so they compare only between sites with like neighbours, and to about 0.03 electron. In our tests an imbalance of under 0.2 electron followed the gradient poorly. In a few test crystals an s electron was worth about −19 mm/s of shift, and a p electron +1."]}, "run_times": {"this_property": ["r²SCAN single point with electric field gradients (22 atoms, 5×5×5 k-mesh): 19 s on 4 vCPUs (AMD EPYC).", "r²SCAN single point (22 atoms, 5×5×5 k-mesh): 24 s on 4 vCPUs (AMD EPYC).", "Together these used 2.9 vCPU-minutes."]}}